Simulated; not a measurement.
{"formula": "HfZr3O8", "space_group": "P1", "property": "surface energy and band edges", "of": {"face": "(-1 1 1)", "terminations": ["O, with O at 0.28 Å and O at 0.42 Å beneath it as cut", "2 O, with O at 0.36 Å beneath it as cut"]}, "method": {"name": "r²SCAN on a slab", "program": "dft"}, "notes": ["The cut breaks 10.9 Zr–O (2.04 to 2.27 Å) and 4.4 Hf–O (2.11 to 2.14 Å) bonds per nm², for the two new faces together.", "The slab's two sides differ, so its energy and stress are their means, and any pair of numbers is in the order of the terminations.", "The slab is bare and stoichiometric. A learned potential (PET-OMat) chose its cut.", "The values leave out spin–orbit coupling.", "The remaining notes are on the crystal's structure and ground state.", "The gap in r²SCAN is typically 20 to 30% too narrow, by our tests."], "caution": "Some of these results are doubtful; see the notes after them.", "structure": {"cell": {"a": 5.062, "b": 5.088, "c": 5.276, "alpha": 89.92, "beta": 89.98, "gamma": 89.85}, "sites": [["Hf", "1a", 0, 0, 0], ["Zr", "1a", 0.0015, 0.4996, 0.5627], ["Zr", "1a", 0.534, 0.9992, 0.501], ["Zr", "1a", 0.5339, 0.4999, 0.0624], ["O", "1a", 0.1996, 0.8585, 0.6688], ["O", "1a", 0.2, 0.3551, 0.8999], ["O", "1a", 0.3337, 0.8597, 0.1672], ["O", "1a", 0.3392, 0.361, 0.4006], ["O", "1a", 0.732, 0.7508, 0.8025], ["O", "1a", 0.7329, 0.2495, 0.7626], ["O", "1a", 0.8059, 0.7519, 0.3005], ["O", "1a", 0.807, 0.2502, 0.261]], "relaxed_in": "r²SCAN", "starting_structure": "an ordered model of a disordered alloy, made by putting other elements into a structure from the Materials Project or the Crystallography Open Database and relaxing it with the learned potential PET-OMat", "slab": {"atoms": 72, "thickness_A": 17.8, "surface_cell": {"a": 7.19, "b": 7.31, "gamma": 60.7}}}, "values": {"mean_surface_energy_J_per_m2": null, "ionisation_energy_eV": null, "electron_affinity_eV": null}, "ground_state": {"method": "r²SCAN", "program": "dft", "energy_above_hull_meV_per_atom": 18, "magnetic_order": "none"}, "notes_on_the_results": {"notes": ["As cut, the slab has an electric field inside, from a polar cut or from charge that passes between its sides, and it wasn't relaxed. Another termination of this face needn't have one. Such a field tilts a slab's levels, and makes its energy depend on its thickness. So its figures are unreliable, and none is given as a value."], "on_the_method": {"known_error": "None applies, since it gives no value."}}, "run_times": {"this_property": ["The learned potential PET-OMat, first guess at the structure, which DFT may not use (12 atoms): 9 s on 4 vCPUs (AMD EPYC).", "The learned potential PET-OMat, screening and relaxations of candidate slabs, 5 runs (at most 128 atoms): from 73 s (1 face) to 3.6 min (12 faces) on 16 vCPUs, summing to 11 min.", "r²SCAN single point, 30 runs: from 9 s (24 atoms, 54 k-points) to 12 min (144 atoms, 40 k-points, cell with vacuum) on 16 vCPUs (AMD EPYC), summing to 69 min.", "r²SCAN single point, 5 runs (12 atoms): from 11 s (81 k-points) to 14 s (80 k-points) on 4 vCPUs (AMD EPYC), summing to 64 s.", "r²SCAN relaxation in a fixed cell, 4 runs (6 k-points, cell with vacuum): from 70 s (96 atoms, 6 steps) to 3.2 min (144 atoms, 6 steps) on 16 vCPUs (AMD EPYC), summing to 8.5 min.", "r²SCAN single point with band energies, 2 runs (144 atoms, 6 k-points, bands at 17 k-points, cell with vacuum): 3.5 to 4.7 min each on 16 vCPUs (AMD EPYC).", "r²SCAN single point with band energies, 2 runs (12 atoms, bands at 1 k-point): 8 s (36 k-points) and 10 s (48 k-points) on 4 vCPUs (AMD EPYC).", "HSE06 single point with band energies (12 atoms, 36 k-points, bands at 3 k-points): 55 s on 16 vCPUs (Intel Xeon).", "HSE06 single point, 2 runs (96 atoms, 2 k-points, cell with vacuum): 36 to 39 min each on 16 vCPUs (AMD EPYC).", "Together these used 46 vCPU-hours.", "These runs were for 9 cuts of its faces together."]}}